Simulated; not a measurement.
{"formula": "ErBiW2O9", "space_group": "Pnma", "property": "the gap and the moments in HISS, a hybrid with two range separations", "method": {"name": "a middle-range hybrid, starting from the crystal as relaxed in r²SCAN", "program": "dft", "run_in": "HISS", "in_general": "HISS has exact exchange only at middle range (Lucero et al., 2012). Spin–orbit coupling and zero-point motion are left out. Allowing for those, in our tests it usually beat HSE06 in main-group semiconductors above 1.5 eV (tetrahedral ones mostly within 0.3), copper and silver halides, and wide-gap ionic crystals, though there it stays too narrow. Narrower gaps were too wide, and transition-metal oxides' by up to 3 eV. The DFT code gives the levels and the moments, and our own scripts find the band edges among them.", "caveats": ["The 4f electrons of Er are held in the core, so these bands lack their levels, some of which may really lie inside a gap.", "Spin–orbit coupling, which is left out, may narrow this gap. In our tests on 266 insulators with bismuth, pooled over methods from PBE and r²SCAN to hybrids and G₀W₀, it took 0.45 eV off the gap in the median, and up to 1.7.", "The authors of HISS fitted its three parameters partly to the band gaps of a small set of solids, and this crystal may have been among them.", "Our PAW files hold the 4f electrons of Er in the core, as those of a trivalent ion, so its 4f moments and levels are left out unless a method treats that shell by name."]}, "notes": ["The DFT code calculated the crystal as relaxed in r²SCAN, with no atom moved, in HISS, which has exact exchange only at middle range, on PBE: at most 36%, where two electrons are 0.8 Å apart, and none where they meet or are far apart.", "The 4f electrons of Er are held in the core, so these bands lack their levels, some of which may really lie inside a gap."], "structure": {"cell": {"a": 31.866, "b": 5.627, "c": 3.935}, "sites": [["Er", "4c", 0.1678, 0.25, 0.2371], ["Bi", "4c", 0.0277, 0.25, 0.7872], ["W", "4c", 0.2937, 0.25, 0.2957], ["W", "4c", 0.4199, 0.25, 0.7906], ["O", "4c", 0.2387, 0.25, 0.229], ["O", "4c", 0.2975, 0.25, 0.7482], ["O", "4c", 0.426, 0.25, 0.2453], ["O", "8d", 0.0292, 0.5213, 0.2383], ["O", "8d", 0.1141, 0.5012, 0.2366], ["O", "8d", 0.1788, 0.0283, 0.7326]], "relaxed_in": "r²SCAN", "starting_structure": "a calculated one from the Materials Project"}, "values": {"band_gap_by_HISS_in_eV": 4.79, "excess_of_the_least_direct_gap_over_the_band_gap_by_HISS_in_eV": 0.16}, "notes_on_the_results": {"notes": ["Band gap (HISS): 4.79 eV, indirect, from a point near k = (0, 0.33, 0) to Γ. The least direct gap is 4.94 eV, at a point near k = (0, 0.23, 0). Spin–orbit coupling, which is left out, may narrow this gap. In our tests on 266 insulators with bismuth, pooled over methods from PBE and r²SCAN to hybrids and G₀W₀, it took 0.45 eV off the gap in the median, and up to 1.7. r²SCAN's own gap is 3.27 eV, from a point near k = (0, 0.4, 0.5) to Γ, and its least direct gap is 3.50 eV. Here k is in the reciprocal axes of the conventional cell."]}, "run_times": {"this_calculation": ["HISS single point with band energies (52 atoms, 18 k-points, bands at 10 k-points): 15 min on 32 vCPUs (AMD EPYC)."]}}